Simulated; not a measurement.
{"formula": "CsNiBr3", "space_group": "P6_3/mmc", "property": "phonon spectrum", "method": {"name": "harmonic phonons by finite displacements in r²SCAN+U+rVV10", "program": "The DFT code for the forces and phonopy 4.13 for the interpolation, with our own scripts for the force constants and sums", "known_error": "In our tests of r²SCAN on magnetic insulators, mostly with a U, the highest optical frequency at Γ, without any longitudinal shift, was typically 1% from the measured one and at worst 35% (17 crystals), and the entropy, which lacks the spins' part, up to 22% too low (4)."}, "notes": ["The force constants are from frozen waves at 6 distinct wavevectors, on a superlattice that is at least 12 Å across.", "Its magnetic state has less symmetry than its space group, as has any distortion that comes with it, which can split modes, and where it makes two kinds of one named point, the softer is listed.", "The LO–TO splitting is from Born charges and ε∞ found by perturbation theory with PBEsol+U, on the crystal as relaxed in PBEsol+U, with a U of 6.2 eV on Ni, so the longitudinal modes and the highest frequency are less sure than the rest.", "The sums over the modes are given whether or not the crystal survives to each temperature, and leave out anharmonicity, thermal expansion and the spins' part.", "An instability between the calculated wavevectors could be missed, as could a weak one to a uniform strain.", "The Debye temperature is that of a Debye spectrum with the same mean frequency, and can lie far from the usual one, which rests on the sound waves.", "The dispersion's lines are in the reciprocal axes of the conventional cell, and run from Γ up to the wave that doubles the primitive cell. A point with * is interpolated, which is least sure for the lowest branches, and can make a real mode imaginary. At ζ = 0 the longitudinal modes have their shift for that direction. The moments make some equivalent directions unlike. Each line is only one of those, and its indices don't say which.", "The remaining notes are on the crystal's structure and ground state.", "In our tests on five chlorides and bromides, the gap in r²SCAN with a U was up to 1.5 eV too narrow.", "r²SCAN+U+rVV10 can choose the wrong magnetic order, or give one to a crystal that really has none."], "values": {"has_imaginary_modes": false, "highest_frequency_cm-1": 221, "optical_frequencies_at_gamma_cm-1": [43, 48, 49, 49, 52, 63, 63, 86, 86, 88, 94, 94, 106, 106, 116, 116, 121, 121, 128, 147, 150, 150, 157, 169, 198, 198, 221], "frequencies_at_zone_boundary_cm-1": {"M": [22, 31, 39, 42, 43, 54, 57, 62, 64, 68, 86, 88, 93, 94, 100, 106, 107, 112, 115, 119, 124, 129, 147, 150, 151, 156, 165, 197, 209, 216], "A": [37, 37, 37, 37, 46, 46, 63, 63, 63, 63, 73, 73, 91, 91, 99, 99, 100, 100, 123, 123, 123, 123, 160, 160, 176, 176, 176, 176, 208, 208], "L": [43, 43, 45, 45, 59, 59, 59, 59, 64, 64, 80, 80, 89, 89, 99, 99, 104, 104, 120, 120, 122, 122, 157, 157, 175, 175, 181, 181, 196, 196]}, "dispersion_cm-1": {"(ζ, 0, 0)": {"ζ = 0": [0, 0, 0, 43, 48, 49, 49, 52, 63, 77, 86, 87, 88, 94, 94, 106, 106, 116, 117, 121, 121, 128, 147, 150, 150, 157, 169, 198, 212, 221], "ζ = 1/4*": [14, 20, 35, 43, 45, 47, 53, 55, 65, 74, 86, 88, 90, 95, 97, 106, 107, 114, 116, 120, 123, 128, 147, 150, 151, 157, 167, 197, 212, 217], "ζ = 1/2": [22, 31, 39, 42, 43, 54, 57, 62, 64, 68, 86, 88, 93, 94, 100, 106, 107, 112, 115, 119, 124, 129, 147, 150, 151, 156, 165, 197, 209, 216]}, "(ζ, ζ, 0)": {"ζ = 0": [0, 0, 0, 43, 48, 49, 49, 52, 63, 77, 86, 87, 88, 94, 94, 106, 106, 116, 117, 121, 121, 128, 147, 150, 150, 157, 169, 198, 212, 221], "ζ = 1/3*": [24, 40, 40, 43, 45, 45, 62, 62, 65, 66, 87, 87, 93, 97, 97, 107, 107, 113, 113, 123, 124, 124, 147, 150, 150, 156, 165, 205, 205, 211], "ζ = 1/2": [22, 31, 39, 42, 43, 54, 57, 62, 64, 68, 86, 88, 93, 94, 100, 106, 107, 112, 115, 119, 124, 129, 147, 150, 151, 156, 165, 197, 209, 216]}, "(0, 0, ζ)": {"ζ = 0": [0, 0, 0, 43, 49, 49, 52, 56, 63, 63, 86, 87, 88, 94, 94, 106, 106, 116, 116, 121, 121, 128, 147, 150, 150, 169, 196, 198, 198, 221], "ζ = 1/4*": [18, 18, 40, 44, 47, 47, 59, 61, 62, 62, 78, 78, 84, 90, 90, 112, 112, 117, 119, 119, 119, 119, 152, 159, 159, 166, 192, 192, 199, 217], "ζ = 1/2": [37, 37, 37, 37, 46, 46, 63, 63, 63, 63, 73, 73, 91, 91, 99, 99, 100, 100, 123, 123, 123, 123, 160, 160, 176, 176, 176, 176, 208, 208]}}, "density_of_states": {"bin_width_cm-1": 20, "percent_of_modes": [1, 6, 17, 13, 14, 16, 7, 8, 8, 6, 5, 0]}, "mean_frequency_cm-1": 105, "mean_frequency_by_element_cm-1": {"Cs": 52, "Ni": 156, "Br": 106}, "debye_temperature_of_the_mean_frequency_K": 202, "widest_gap_cm-1": 18, "branch_groups": [{"branches": 22, "range_cm-1": [0, 129], "kinetic_energy_percent": {"Br": 66, "Cs": 27}}, {"branches": 8, "range_cm-1": [147, 221], "kinetic_energy_percent": {"Ni": 55, "Br": 45}}], "zero_point_energy_meV_per_atom": 19.6, "vibrational_free_energy_meV_per_atom": {"50 K": 18, "100 K": 10, "200 K": -20, "298 K": -62, "600 K": -234, "1000 K": -522}, "vibrational_entropy_J_per_K_mol_atoms": {"50 K": 8.8, "100 K": 20.6, "200 K": 36.0, "298 K": 45.5, "600 K": 62.7, "1000 K": 75.4}, "isochoric_heat_capacity_J_per_K_mol_atoms": {"50 K": 13.1, "100 K": 20.2, "200 K": 23.6, "298 K": 24.3, "600 K": 24.8, "1000 K": 24.9}, "isochoric_specific_heat_at_298_K_J_per_g_K": 0.282, "mean_on_site_force_constant_N_per_m": {"Cs": 24, "Ni": 94, "Br": 61}, "rms_displacement_along_one_axis_at_298_K_Å": {"Cs": 0.162, "Ni": 0.123, "Br": 0.134}, "rms_displacement_along_one_axis_at_0_K_Å": {"Cs": 0.051, "Ni": 0.049, "Br": 0.05}, "rms_displacement_by_axis_at_298_K_Å": {"Cs": {"c": 0.182, "perpendicular to c": 0.151}, "Ni": {"c": 0.119, "perpendicular to c": 0.125}, "Br": {"c": 0.135, "perpendicular to c": 0.134}}}, "structure": {"cell": {"a": 7.453, "c": 6.225}, "sites": [["Cs", "2c", "1/3", "2/3", 0.25], ["Ni", "2a", 0, 0, 0], ["Br", "6h", 0.842, 0.684, 0.25]], "relaxed_in": "r²SCAN+U+rVV10 (U = 2.4 eV on Ni)", "starting_structure": "a measured one from the Crystallography Open Database"}, "ground_state": {"method": "r²SCAN+U+rVV10", "program": "dft", "energy_above_hull_meV_per_atom": 0, "magnetic_order": "antiferromagnetic"}, "notes_on_the_results": {"notes": ["The optical frequencies at Γ are without the shift of the longitudinal modes, which takes none above the highest.", "The zone's boundary is listed only where a wave doubles the cell. The softest mode there has 74% of its kinetic energy on Br and 18% on Ni, and moves the atoms mostly along c.", "The forces are those of its calculated antiferromagnetic order at 0 K."]}, "run_times": {"this_property": ["r²SCAN+U+rVV10 single point, 49 runs (spin-polarised): from 13 s (20 atoms, 32 k-points) to 60 s (40 atoms, 16 k-points) on 16 vCPUs (AMD EPYC), summing to 28 min.", "PBEsol+U single point (20 atoms, 18 k-points, spin-polarised): 17 s on 4 vCPUs (AMD EPYC).", "PBEsol+U single point (20 atoms, 90 k-points, spin-polarised): 20 s on 16 vCPUs (AMD EPYC).", "PBEsol+U relaxation (20 atoms, 18 k-points, spin-polarised, 4 steps): 9 s on 16 vCPUs (AMD EPYC).", "PBEsol+U single point with band energies, 2 runs (20 atoms, 90 k-points, spin-polarised): 21 s (bands at 25 k-points) and 31 s (bands at 48 k-points) on 16 vCPUs (AMD EPYC).", "PBEsol+U DFPT permittivity and Born charges with their ground state (20 atoms, 36 k-points, 144-point k-mesh for the field's response in a reduced basis, spin-polarised): 5.3 min on 16 vCPUs (AMD EPYC).", "phonopy, phonon spectrum and thermal properties from given force constants (10 atoms): 2 s on 4 vCPUs (AMD EPYC).", "phonopy, phonon density of states from given force constants (10 atoms): 2 s on 4 vCPUs (AMD EPYC).", "phonopy, phonon dispersion from given force constants (10 atoms): 1 s on 4 vCPUs (AMD EPYC).", "Together these used 9.1 vCPU-hours."]}}